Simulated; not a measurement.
{"formula": "MnPaCl6", "space_group": "P-31m", "property": "band gap", "method": {"name": "HSE06, without phonons or spin–orbit coupling", "program": "dft", "known_error": "We have no test on such magnets, and in our tests on four magnetic dioxides of actinides HSE06 missed the measured gap by 0.3 eV on average."}, "notes": ["The least direct gap is taken within one spin.", "Excitations within a partly filled d shell can absorb light far below this gap.", "Spin–orbit coupling, which is left out, splits a partly filled f shell, and may change this gap markedly.", "The remaining notes are on the crystal's structure and ground state.", "Few compounds of Pa have been made, so a missing competing phase is likelier than usual.", "A partly filled 5f shell has several states in r²SCAN, and a calculation can end in one that is up to 0.1 eV per atom above the lowest, with another gap and another ranking of the magnetic orders.", "r²SCAN puts the filled 5f levels of protactinium too high and the empty ones too low, so the real gap may be much wider than r²SCAN's, as it was by 1.5 to 2 eV in our tests of three dioxides.", "r²SCAN+U+rVV10 can choose the wrong magnetic order, or give one to a crystal that really has none."], "caution": "The crystal's structure or ground state is in some doubt; see the notes after the results.", "values": {"band_gap_eV": 2.57, "gap_type": "indirect", "valence_top_at": "Γ", "conduction_bottom_at": "K", "least_direct_gap_eV": 2.62, "least_direct_gap_at": "K", "band_gap_with_spin_orbit_eV": null, "sizes_of_the_largest_moments_within_atomic_spheres_μB": {"Mn": 4.49, "Pa": 0.89}}, "structure": {"cell": {"a": 6.289, "c": 6.66}, "sites": [["Mn", "1a", 0, 0, 0], ["Pa", "1b", 0, 0, 0.5], ["Cl", "6k", 0.3189, 0, 0.239]], "relaxed_in": "r²SCAN+U+rVV10 (U = 1.7 eV on Mn)", "starting_structure": "a calculated one from the Alexandria database"}, "ground_state": {"method": "r²SCAN+U+rVV10", "program": "dft", "energy_above_hull_meV_per_atom": 88, "band_gap_eV": 0.92, "band_gap_with_spin_orbit_eV": 0.81, "magnetic_order": "ferrimagnetic", "kind_of_order_is_decided_in_this_method": false}, "notes_on_the_results": {"notes": ["Both edges belong to the minority spin.", "HSE06 with spin–orbit coupling isn't set up here for magnets. The change that the coupling makes in r²SCAN+U+rVV10 would leave a gap of 2.45 eV, but what it does to this partly filled shell there needn't hold in HSE06.", "The remaining notes are on the crystal's structure and ground state.", "The crystal's relaxation began in space group C2/m with 8 atoms in the primitive cell, and ended within 0.03 Å of the higher symmetry of space group P-31m.", "The ground state's moments on protactinium are the spins alone, without the orbital moments that spin–orbit coupling brings. The real moments on protactinium, and their order, may be quite different, or they may vanish.", "The magnetic order is undecided, since the lowest states are too close to rank with confidence."]}, "run_times": {"this_property": ["HSE06 single point with band energies, 2 runs (8 atoms, 36 k-points, bands at 3 k-points, spin-polarised): 72 to 74 s each on 16 vCPUs (AMD EPYC).", "PBEsol+U single point, 3 runs (8 atoms, 12 k-points, spin-polarised): 6 to 29 s each on 4 vCPUs (Intel Xeon), summing to 44 s.", "PBEsol+U search for the lowest filling of the orbitals (8 atoms, 12 k-points, spin-polarised, light settings): 26 s on 4 vCPUs (Intel Xeon).", "Together these used 44 vCPU-minutes."]}}